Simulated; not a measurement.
{"formula": "Ga2SnGeS6", "space_group": "Fdd2", "property": "relaxed structure and ground state", "method": {"name": "PBE", "program": "VASP 6.6.1", "in_general": "The crystal is relaxed with density functional theory in VASP, a plane-wave PAW code, using PBE, a GGA functional, with spin. DFT starts from a learned potential's guess (PET-MAD or PET-OMat) where that lies near the starting structure, and from the starting structure too where the guess goes far. A few collinear magnetic orders are tried wherever a moment survives, and the relaxation keeps the starting symmetry unless such an order lowers it. All this is at 0 K, for perfectly ordered crystals, without zero-point energy, spin–orbit coupling, a Hubbard U or long-range dispersion forces. VASP gives the energies, forces and stresses, and our own optimiser moves the atoms and the cell, with the stress corrected for the finite cutoff."}, "structure": {"cell": {"a": 7.323, "b": 45.901, "c": 12.084}, "sites": [["Ga", "16b", 0.0076, 0.184, 0], ["Ga", "16b", 0.0287, 0.1333, 0.2265], ["Sn", "16b", 0.0437, 0.3261, 0.0856], ["Ge", "8a", 0, 0, 0.3092], ["Ge", "8a", 0, 0, 0.7992], ["S", "16b", -0.0009, 0.0401, 0.2053], ["S", "16b", 0.0108, 0.3706, 0.9166], ["S", "16b", -0.0049, 0.1445, 0.8926], ["S", "16b", 0.0076, 0.2546, 0.1692], ["S", "16b", 0.0122, 0.0391, 0.686], ["S", "16b", 0.0987, 0.1803, 0.1797]], "relaxed_in": "PBE", "starting_structure": "a calculated one from the Materials Project", "before_relaxation": {"space_group": "Fdd2", "cell": {"a": 7.259, "b": 45.747, "c": 12.06}, "sites": [["Ga", "16b", 0.0099, 0.183, 0], ["Ga", "16b", 0.0344, 0.1339, 0.2278], ["Sn", "16b", 0.0325, 0.3236, 0.0823], ["Ge", "8a", 0, 0, 0.3041], ["Ge", "8a", 0, 0, 0.7956], ["S", "16b", 0.0023, 0.0402, 0.2004], ["S", "16b", 0.0024, 0.3684, 0.9187], ["S", "16b", 0.0046, 0.1435, 0.8942], ["S", "16b", 0.0065, 0.2548, 0.1655], ["S", "16b", 0.0135, 0.0392, 0.6837], ["S", "16b", 0.0911, 0.1813, 0.1804]]}}, "values": {"volume_Å3_per_atom": 25.39, "density_g_per_cm3": 3.42, "formation_energy_eV_per_atom": -0.496, "band_gap_eV": 1.08, "least_direct_gap_eV": 1.08, "magnetic_order": "none"}, "notes_on_the_results": {"notes": ["Relaxed Ga₂SnGeS₆: space group Fdd2, 40 atoms in the primitive cell, 25.39 Å³ per atom, 3.42 g/cm³", "Neighbours: Ga1 and Ga2 have 4 S at 2.23 to 2.37 Å [GaS₄ tetrahedron, angles 97 to 120°]. Sn has 6 S at 2.86 to 3.44 Å [1 more S at 3.57 Å]. Ge1 and Ge2 have 4 S at 2.23 to 2.32 Å [GeS₄ tetrahedron, angles 102 to 119°]. S1 and S5 have 1 Ge at 2.23 to 2.26 Å, 1 Ga at 2.30 to 2.37 Å (Ge–S–Ga 101 to 107°) and 1 Sn at 2.86 to 3.13 Å. S2 has 2 Ga at 2.32 Å (102° apart) and 2 Sn at 2.90 and 3.35 Å. S3 has 2 Ga at 2.23 and 2.27 Å (103° apart). S4 has 2 Ge at 2.30 and 2.32 Å (105° apart). S6 has 2 Ga at 2.28 and 2.29 Å (104° apart) and 1 Sn at 2.87 Å. The shortest Ga–Sn distance is 3.48 Å, Ga–Ga 3.53 Å, Ga–Ge 3.56 Å, Ge–Ge 3.66 Å and Sn–Ge 3.83 Å.", "DFT ends in this structure both from the starting structure and from a learned potential's guess.", "Formation energy: −0.496 eV per atom, from α-Ga (space group Cmce), grey Sn (space group Fd-3m), Ge (space group Fd-3m) and orthorhombic S₈ (space group Fddd).", "Magnetism: no moments survive from a start with parallel spins.", "Band gap (PBE): 1.08 eV, direct, at Γ."]}, "run_times": {"this_calculation": ["The learned potential PET-MAD, first guess at the structure, which DFT may not use (40 atoms): 12 s on 4 vCPUs (Intel Xeon).", "VASP, PBE single point, 3 runs (40 atoms): from 3.5 min (9 k-points, spin-polarised, light settings) to 9.4 min (21 k-points) on 32 vCPUs, summing to 18 min.", "The learned potential PET-OMat, finite-difference Hessian to precondition DFT's relaxation, 2 runs (40 atoms): 15 to 16 s each on 4 vCPUs (AMD EPYC).", "VASP, PBE relaxation, 2 runs (40 atoms, 9 k-points): 9.4 min (4 steps) and 11 min (6 steps) on 32 vCPUs.", "VASP, PBE single point with band energies (40 atoms, 15 k-points, bands at 56 k-points): 28 min on 32 vCPUs (AMD EPYC).", "Together these used 35 vCPU-hours."]}}